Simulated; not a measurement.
{"formula": "Tb2Cu(SO4)2(TeO3)2", "space_group": "P-1", "property": "band gap and magnetic moments under pressure", "method": {"name": "r²SCAN, from cells of slightly less and more volume with the shape and atoms relaxed, at 0 K", "program": "our DFT code", "known_error": "In our tests of r²SCAN on nine mostly stiff crystals without moments, the gap's dE/d ln V was on average 1.0 eV from the measured one and its dE/dP 7 meV per GPa, though a soft crystal's error per GPa can be many times that, and those tests say nothing of a magnet's slopes; none of those tests used our PAW files with 4f in the core."}, "notes": ["With 4f held in the core, the band edges are those of the other electrons, and the real crystal may have a 4f level between them.", "The slopes leave out spin–orbit coupling, which can change them.", "The remaining notes are on the crystal's structure and ground state.", "Tb is calculated as trivalent, with its 4f electrons held in the core, so their moment and levels are left out. Its PAW file is pslibrary's, regenerated with an added f projector that was set by agreement with VASP.", "Tb's filled 4f level can really lie above the anions' bands, and narrow the gap greatly.", "The ground state's values with spin–orbit coupling are our DFT code's without it, plus the changes that VASP finds in r²SCAN, since our DFT code can't add it with our PAW files that hold 4f electrons in the core.", "r²SCAN can choose the wrong magnetic order, or give one to a crystal that really has none."], "caution": "The crystal's structure or ground state is in some doubt; see the notes after the results.", "values": {"gap_slope_with_pressure_meV_per_GPa": 36.3, "gap_slope_with_log_volume_eV": -2.09, "least_direct_gap_slope_with_log_volume_eV": -2.11, "log_moment_slope_with_log_volume": -0.08, "hydrostatic_bulk_modulus_GPa": 57.7}, "structure": {"cell": {"a": 5.171, "b": 7.857, "c": 8.146, "alpha": 62.33, "beta": 74.11, "gamma": 85.34}, "sites": [["Tb", "2i", 0.0662, 0.2498, 0.5208], ["Cu", "1a", 0, 0, 0], ["Te", "2i", 0.4924, 0.7281, 0.1522], ["S", "2i", 0.2565, 0.7456, 0.7512], ["O", "2i", 0.1403, 0.7433, 0.9369], ["O", "2i", 0.1488, 0.5835, 0.7396], ["O", "2i", 0.1766, 0.9202, 0.5941], ["O", "2i", 0.2527, 0.9276, 0.1558], ["O", "2i", 0.2552, 0.5597, 0.3878], ["O", "2i", 0.2709, 0.1861, 0.7578], ["O", "2i", 0.4481, 0.2597, 0.2858]], "relaxed_in": "r²SCAN", "starting_structure": "a measured one from the Crystallography Open Database"}, "ground_state": {"method": "r²SCAN", "program": "our DFT code", "energy_above_hull_meV_per_atom": 0, "band_gap_eV": 1.7, "band_gap_with_spin_orbit_eV": 1.69, "magnetic_order_without_4f_moments": "antiferromagnetic"}, "notes_on_the_results": {"notes": ["With 2% less and more volume (steps of 0.02 in ln V), and the shape and atoms relaxed, in the same magnetic order, the pressure changes by +1.26 and −1.05 GPa, which is a bulk modulus of 57.7 GPa. Each 1% of volume changes a by 0.28%, b by 0.28% and c by 0.33%, and the angles too.", "The r²SCAN gap changes by +43 meV when squeezed and by −41 meV when stretched, so dE/d ln V is −2.09 eV and dE/dP is 36.3 meV per GPa.", "The gap stays direct, so the least direct gap has nearly the same slope.", "The integral of the spin density's size, which is 0.05 μB per atom, changes by +0.15% when squeezed and by −0.17% when stretched, so d ln m/d ln V is −0.08.", "The remaining notes are on the crystal's structure and ground state.", "Without a U, the gap in r²SCAN of a compound with moments on an open d shell can be several times too narrow."]}, "run_times": {"this_property": ["Our DFT code, r²SCAN relaxation in a fixed cell, 9 runs (42 atoms, 80 k-points, spin-polarised): from 2.5 min (4 steps) to 5.9 min (7 steps) on 16 vCPUs (AMD EPYC), summing to 34 min.", "Our DFT code, r²SCAN single point with band energies, 3 runs (42 atoms, 80 k-points, bands at 54 k-points, spin-polarised): 83 to 98 s each on 16 vCPUs (AMD EPYC), summing to 4.7 min.", "Together these used 10 vCPU-hours."]}}